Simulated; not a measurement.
{"material": "amorphous Mg₀.₆Zn₀.₄O₀.₈₆N₀.₁ on GaN", "family": "amorphous insulators on GaN and silicon carbide", "design": {"channel": "GaN", "host": "Mg", "guest": "Zn", "share": 0.4, "nitrogen": 0.1}, "what": "one cell of amorphous Mg₀.₆Zn₀.₄O₀.₈₆N₀.₁", "formula": "Mg42Zn28N6O61", "method": "Quenched from the melt with the learned potential PET-MAD, which also gave the vibrations, and relaxed with its cell in r²SCAN (our DFT code). The gap with vibrations is from one snapshot, so its difference from the gap at rest is noisy. A gap is at Γ. It passes over one filled level for every 20 anions, and up to as many empty ones that are spread over fewer than ten atoms. The optical permittivity is from r²SCAN in VASP.", "check_against_measurements": {"summary": "Barriers for holes were compared with 18 photoemission values from three groups, mostly of simple oxides on GaN. A change of insulator within one group's values was 0.63 eV off, against 1.03 eV for predicting no change, but among the metal oxides alone it was hardly better than predicting no change. Barriers for electrons failed the same check (1.6 eV off, no better than no change), and oxynitrides, the interface's own dipole and the other properties are unchecked.", "properties": {"barrier for holes": {"bar": "missed, with an error in a change of 0.63 eV, where 0.5 was allowed and predicting no change gives 1.03", "least_change_taken_as_resolved": "0.65 eV"}}, "failed": {"barrier for electrons": "an error in a change of 1.63 eV, against a bar of 0.50 and 1.60 for predicting no change"}}, "known_limit": "Against 12 measured cases on GaN and SiC, ten of this method's conduction edges were within about 0.8 eV, as often high as low. MgO's was about 3 eV too low, and that of an oxide of Al and Ti 1.5 eV too high. So a change in the barrier for electrons between insulators was no better than predicting none.", "caveats": ["By our own rule, a cell is partly crystallised if its cations' strongest Bragg peak is over half a perfect crystal's. Glassy ones have 0.15 to 0.4 of it, and some lie between.", "The hybrid's gaps of these glasses can miss those of real films by about 2 eV either way. Silica's is 9.9 eV against a measured 8.9 (Afanas'ev and Stesmans, 2000), and MgO's barriers on GaN are 2.3 eV for holes and 0.1 for electrons, against a measured 1.2 and 2.8 (Supardan and colleagues, 2019)."], "quench_ps": 13.8, "partly_crystallised": false, "density_g_cm3": 3.76, "optical_permittivity_zz": 3.531, "gap_ev": {"r2scan": 1.821, "hse06": 2.774, "dielectric_dependent_pbe0": 3.771, "dielectric_dependent_pbe0_with_vibrations": 3.743}, "cations": {"Mg": {"anions_around": 4.262, "median_bond_angstrom": 2.011}, "Zn": {"anions_around": 3.643, "median_bond_angstrom": 1.987}}, "largest_force_left_ev_angstrom": 0.044, "structure_from_learned_potential": {"lattice_angstrom": [[12.027, 0.0, 0.0], [0.0, 12.027, 0.0], [0.0, 0.0, 12.027]], "sites_fractional": [["Mg", 0.4923, 0.6078, 0.0943], ["Zn", 0.8273, 0.1657, 0.2501], ["Mg", 0.34, 0.3299, 0.6532], ["O", 0.9821, 0.9315, 0.2577], ["Zn", 0.8587, 0.6706, 0.0255], ["Mg", 0.0736, 0.7984, 0.8876], ["Mg", 0.5692, 0.3863, 0.5189], ["O", 0.7233, 0.774, 0.8156], ["N", 0.9027, 0.1494, 0.8658], ["O", 0.2197, 0.5462, 0.1467], ["Mg", 0.9361, 0.9419, 0.4113], ["O", 0.7536, 0.4495, 0.2068], ["O", 0.0603, 0.7141, 0.2699], ["Zn", 0.8657, 0.3014, 0.5359], ["Mg", 0.3921, 0.0769, 0.151], ["Mg", 0.2884, 0.2331, 0.9167], ["O", 0.9364, 0.3505, 0.0218], ["Mg", 0.7197, 0.7934, 0.3445], ["Zn", 0.4642, 0.7374, 0.8752], ["O", 0.2843, 0.8698, 0.3107], ["Zn", 0.0465, 0.069, 0.8489], ["Mg", 0.5668, 0.8741, 0.0221], ["O", 0.3909, 0.9147, 0.5217], ["Zn", 0.3016, 0.4058, 0.1338], ["O", 0.6969, 0.105, 0.2928], ["Mg", 0.3138, 0.5899, 0.2694], ["Mg", 0.9279, 0.0463, 0.653], ["Mg", 0.4581, 0.0632, 0.8732], ["O", 0.51, 0.9066, 0.875], ["Mg", 0.1382, 0.8639, 0.2405], ["O", 0.5272, 0.1763, 0.1597], ["O", 0.1042, 0.0263, 0.4233], ["O", 0.962, 0.1828, 0.1806], ["O", 0.6311, 0.5684, 0.7523], ["Zn", 0.5111, 0.4289, 0.2571], ["O", 0.8633, 0.2735, 0.3709], ["O", 0.8185, 0.1508, 0.5891], ["O", 0.3461, 0.4142, 0.2859], ["Zn", 0.4788, 0.5603, 0.6951], ["Mg", 0.108, 0.9449, 0.569], ["O", 0.1285, 0.9463, 0.9034], ["Zn", 0.6758, 0.6334, 0.8984], ["O", 0.735, 0.3304, 0.7947], ["Mg", 0.8938, 0.4547, 0.1329], ["O", 0.3681, 0.1399, 0.3177], ["O", 0.9256, 0.8153, 0.972], ["Mg", 0.5066, 0.6429, 0.4071], ["Mg", 0.0747, 0.681, 0.623], ["O", 0.7708, 0.7034, 0.6048], ["O", 0.3867, 0.6023, 0.9372], ["Zn", 0.8559, 0.8666, 0.8437], ["Mg", 0.2532, 0.1119, 0.687], ["O", 0.9933, 0.473, 0.2658], ["O", 0.8123, 0.6542, 0.3703], ["O", 0.6148, 0.1167, 0.7836], ["Mg", 0.7408, 0.3809, 0.3526], ["Mg", 0.1943, 0.0417, 0.0159], ["Mg", 0.5742, 0.2825, 0.7933], ["O", 0.8095, 0.969, 0.7367], ["Mg", 0.6496, 0.9441, 0.786], ["Zn", 0.1025, 0.4459, 0.5363], ["Mg", 0.6239, 0.7283, 0.6823], ["O", 0.77, 0.9234, 0.433], ["Mg", 0.8667, 0.3907, 0.8798], ["O", 0.4926, 0.5323, 0.5324], ["O", 0.3399, 0.6546, 0.4136], ["O", 0.4635, 0.2792, 0.9069], ["Mg", 0.7232, 0.0852, 0.4594], ["O", 0.5822, 0.3358, 0.3647], ["O", 0.6148, 0.885, 0.6326], ["Mg", 0.0188, 0.5775, 0.8804], ["Zn", 0.4038, 0.4376, 0.9189], ["O", 0.3739, 0.7033, 0.1575], ["Mg", 0.2839, 0.2909, 0.3837], ["Mg", 0.626, 0.0488, 0.1582], ["O", 0.0293, 0.3021, 0.5783], ["Mg", 0.7695, 0.1719, 0.7472], ["Mg", 0.7903, 0.8676, 0.591], ["O", 0.1642, 0.6634, 0.9116], ["O", 0.5544, 0.5863, 0.2587], ["O", 0.5795, 0.7084, 0.9991], ["Zn", 0.5346, 0.1313, 0.635], ["O", 0.5079, 0.2981, 0.6442], ["N", 0.7495, 0.4239, 0.5332], ["O", 0.1897, 0.0181, 0.176], ["O", 0.828, 0.5635, 0.8827], ["Mg", 0.3217, 0.5449, 0.5321], ["Zn", 0.7181, 0.6009, 0.2306], ["Mg", 0.2677, 0.5747, 0.8125], ["O", 0.9791, 0.5712, 0.0446], ["O", 0.255, 0.4002, 0.5188], ["O", 0.3719, 0.4597, 0.7565], ["Zn", 0.2956, 0.7442, 0.6653], ["Zn", 0.0735, 0.5835, 0.1707], ["Mg", 0.0851, 0.2972, 0.7328], ["O", 0.3986, 0.0515, 0.7208], ["N", 0.7852, 0.74, 0.1627], ["Zn", 0.7904, 0.8693, 0.0726], ["Mg", 0.0949, 0.3569, 0.9685], ["Mg", 0.2937, 0.8047, 0.4532], ["Zn", 0.4448, 0.8991, 0.6809], ["O", 0.1811, 0.8049, 0.5756], ["O", 0.9522, 0.9095, 0.5663], ["Zn", 0.9607, 0.1927, 0.0193], ["Mg", 0.5543, 0.9167, 0.4819], ["Zn", 0.1166, 0.1837, 0.4954], ["Zn", 0.2677, 0.6566, 0.0374], ["O", 0.0092, 0.5715, 0.5187], ["O", 0.2387, 0.2541, 0.7608], ["Zn", 0.9249, 0.7857, 0.2228], ["O", 0.0307, 0.4191, 0.8272], ["Zn", 0.714, 0.4466, 0.6868], ["O", 0.1215, 0.1867, 0.9616], ["Zn", 0.7962, 0.577, 0.5116], ["Zn", 0.5116, 0.2864, 0.058], ["O", 0.5575, 0.7962, 0.3701], ["Mg", 0.0027, 0.3157, 0.2953], ["Mg", 0.4338, 0.8268, 0.2479], ["Zn", 0.8014, 0.068, 0.9455], ["N", 0.558, 0.0907, 0.4822], ["O", 0.3461, 0.096, 0.9917], ["Mg", 0.0682, 0.09, 0.2596], ["O", 0.4975, 0.9434, 0.1545], ["N", 0.442, 0.7291, 0.715], ["Mg", 0.8361, 0.6648, 0.7481], ["O", 0.2163, 0.6006, 0.6578], ["Mg", 0.972, 0.6015, 0.3657], ["O", 0.0912, 0.071, 0.6789], ["Mg", 0.5413, 0.1807, 0.3309], ["O", 0.1326, 0.2366, 0.3395], ["O", 0.9918, 0.7052, 0.7661], ["O", 0.2562, 0.3774, 0.9864], ["Zn", 0.3959, 0.0786, 0.4851], ["O", 0.2794, 0.1768, 0.5373], ["N", 0.7035, 0.9856, 0.0223], ["O", 0.4757, 0.4395, 0.0879], ["Zn", 0.257, 0.0268, 0.3359]]}, "structure_after_r2scan": {"lattice_angstrom": [[11.955, 0.006, 0.154], [0.006, 11.959, -0.121], [0.154, -0.121, 12.085]], "sites_fractional": [["Mg", 0.4923, 0.6086, 0.0946], ["Zn", 0.8303, 0.1607, 0.2454], ["Mg", 0.3364, 0.3286, 0.6532], ["O", 0.9901, 0.9336, 0.2566], ["Zn", 0.8505, 0.6726, 0.0299], ["Mg", 0.0735, 0.7984, 0.8924], ["Mg", 0.5676, 0.3857, 0.5193], ["O", 0.7221, 0.773, 0.8152], ["N", 0.9071, 0.154, 0.8565], ["O", 0.2195, 0.5477, 0.1504], ["Mg", 0.9428, 0.9436, 0.4117], ["O", 0.7477, 0.4481, 0.2085], ["O", 0.0601, 0.7149, 0.2693], ["Zn", 0.8652, 0.2985, 0.5338], ["Mg", 0.3884, 0.0768, 0.1518], ["Mg", 0.2879, 0.234, 0.9153], ["O", 0.9322, 0.3489, 0.0207], ["Mg", 0.722, 0.7967, 0.3413], ["Zn", 0.4609, 0.739, 0.8761], ["O", 0.2861, 0.8707, 0.3176], ["Zn", 0.0501, 0.0675, 0.8492], ["Mg", 0.5681, 0.8736, 0.0206], ["O", 0.3924, 0.9169, 0.5267], ["Zn", 0.3012, 0.4071, 0.132], ["O", 0.6973, 0.1029, 0.2882], ["Mg", 0.3146, 0.5911, 0.2705], ["Mg", 0.9297, 0.0443, 0.6564], ["Mg", 0.4605, 0.0644, 0.8738], ["O", 0.5095, 0.9061, 0.8768], ["Mg", 0.1459, 0.8613, 0.2402], ["O", 0.5256, 0.1795, 0.1588], ["O", 0.1045, 0.0275, 0.4243], ["O", 0.9673, 0.181, 0.1771], ["O", 0.6297, 0.5671, 0.7514], ["Zn", 0.5145, 0.427, 0.2525], ["O", 0.8627, 0.2679, 0.3688], ["O", 0.8214, 0.1471, 0.5872], ["O", 0.3469, 0.4154, 0.2824], ["Zn", 0.4764, 0.56, 0.6959], ["Mg", 0.111, 0.9457, 0.568], ["O", 0.1321, 0.9458, 0.9039], ["Zn", 0.6744, 0.6327, 0.8963], ["O", 0.7341, 0.3309, 0.7929], ["Mg", 0.8901, 0.4523, 0.1348], ["O", 0.3697, 0.142, 0.3202], ["O", 0.9229, 0.8158, 0.9744], ["Mg", 0.5071, 0.6429, 0.408], ["Mg", 0.0736, 0.6836, 0.6241], ["O", 0.7739, 0.7018, 0.6054], ["O", 0.3831, 0.6048, 0.9355], ["Zn", 0.8587, 0.8608, 0.8419], ["Mg", 0.2539, 0.111, 0.6881], ["O", 0.9902, 0.471, 0.2643], ["O", 0.8093, 0.6525, 0.3702], ["O", 0.6148, 0.1168, 0.7836], ["Mg", 0.7407, 0.3782, 0.3526], ["Mg", 0.1967, 0.0426, 0.016], ["Mg", 0.5729, 0.2842, 0.7913], ["O", 0.8115, 0.9659, 0.7391], ["Mg", 0.6515, 0.9413, 0.7868], ["Zn", 0.1013, 0.446, 0.539], ["Mg", 0.6242, 0.727, 0.6822], ["O", 0.7755, 0.9245, 0.4321], ["Mg", 0.8649, 0.3886, 0.8795], ["O", 0.4925, 0.5335, 0.5327], ["O", 0.3397, 0.6537, 0.4161], ["O", 0.461, 0.2805, 0.9052], ["Mg", 0.7267, 0.0864, 0.4554], ["O", 0.58, 0.3368, 0.364], ["O", 0.617, 0.8841, 0.6322], ["Mg", 0.0113, 0.5779, 0.884], ["Zn", 0.4033, 0.4398, 0.9179], ["O", 0.372, 0.7058, 0.1585], ["Mg", 0.2855, 0.2935, 0.3791], ["Mg", 0.6257, 0.0519, 0.1534], ["O", 0.0278, 0.3018, 0.5787], ["Mg", 0.7692, 0.1719, 0.7447], ["Mg", 0.7925, 0.8667, 0.5889], ["O", 0.1588, 0.661, 0.9177], ["O", 0.5505, 0.5875, 0.257], ["O", 0.5786, 0.7081, 0.9995], ["Zn", 0.5359, 0.1288, 0.636], ["O", 0.5071, 0.2978, 0.6444], ["N", 0.7481, 0.4207, 0.5302], ["O", 0.2015, 0.0167, 0.1759], ["O", 0.8276, 0.5631, 0.8816], ["Mg", 0.3211, 0.5451, 0.5332], ["Zn", 0.7165, 0.6025, 0.2328], ["Mg", 0.2614, 0.5722, 0.8146], ["O", 0.9705, 0.5714, 0.0482], ["O", 0.255, 0.3994, 0.5183], ["O", 0.3688, 0.4587, 0.7573], ["Zn", 0.2936, 0.7441, 0.6707], ["Zn", 0.0707, 0.5818, 0.1666], ["Mg", 0.0784, 0.2906, 0.7331], ["O", 0.3986, 0.0528, 0.725], ["N", 0.7824, 0.7484, 0.1684], ["Zn", 0.7923, 0.8767, 0.0761], ["Mg", 0.0928, 0.3566, 0.9663], ["Mg", 0.2977, 0.8055, 0.4579], ["Zn", 0.4441, 0.8988, 0.6838], ["O", 0.1829, 0.8052, 0.5795], ["O", 0.9555, 0.907, 0.5649], ["Zn", 0.9594, 0.1906, 0.0169], ["Mg", 0.5561, 0.9175, 0.4848], ["Zn", 0.1184, 0.1857, 0.4939], ["Zn", 0.2656, 0.6572, 0.0405], ["O", 0.0101, 0.5731, 0.5178], ["O", 0.2343, 0.2544, 0.7624], ["Zn", 0.9274, 0.7887, 0.2201], ["O", 0.0299, 0.419, 0.8277], ["Zn", 0.7145, 0.4442, 0.6842], ["O", 0.1225, 0.1851, 0.9638], ["Zn", 0.7941, 0.5745, 0.51], ["Zn", 0.5073, 0.2837, 0.0541], ["O", 0.5583, 0.7968, 0.3709], ["Mg", 0.0038, 0.3141, 0.2938], ["Mg", 0.4366, 0.828, 0.2492], ["Zn", 0.8049, 0.0697, 0.9374], ["N", 0.5605, 0.0917, 0.4812], ["O", 0.3484, 0.0997, 0.9928], ["Mg", 0.0734, 0.0892, 0.2558], ["O", 0.4979, 0.9446, 0.1545], ["N", 0.4419, 0.7301, 0.7156], ["Mg", 0.8352, 0.6619, 0.7465], ["O", 0.2133, 0.6002, 0.6613], ["Mg", 0.9716, 0.6027, 0.3655], ["O", 0.0928, 0.0698, 0.6805], ["Mg", 0.5421, 0.1803, 0.3303], ["O", 0.1343, 0.2365, 0.338], ["O", 0.9896, 0.709, 0.7692], ["O", 0.2533, 0.3794, 0.9868], ["Zn", 0.3983, 0.0809, 0.4863], ["O", 0.2783, 0.1759, 0.5406], ["N", 0.7048, 0.9877, 0.016], ["O", 0.476, 0.4407, 0.0834], ["Zn", 0.2586, 0.0285, 0.3409]]}, "run_times": ["r²SCAN and HSE06 on the channel's crystal in our DFT code (4 atoms): 11 s on 16 vCPUs (Intel Xeon).", "melt, quench and vibrations of the glass with PET-MAD, 6 runs (137 atoms): 4,826 to 5,172 s each on 4 vCPUs (AMD EPYC).", "r²SCAN relaxation of the glass in our DFT code, 6 runs (137 atoms): 241 to 617 s each on 16 vCPUs (AMD EPYC, Intel Xeon).", "levels of the glass in our DFT code, once with HSE06 and twice with dielectric-dependent PBE0, 6 runs (137 atoms): 644 to 984 s each on 16 vCPUs (Intel Xeon).", "melt and quench of the insulator on the channel with PET-MAD, 10 runs (323 atoms): 1,481 to 2,427 s each on 16 vCPUs (AMD EPYC).", "r²SCAN relaxation of the stack in our DFT code, 10 runs (413 atoms): 422 to 1,363 s each on 16 vCPUs (Intel Xeon)."]}